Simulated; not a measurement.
{"formula": "ZnCO3", "space_group": "R-3c", "property": "point defect", "of": {"defect": "interstitial Cu"}, "method": {"name": "r²SCAN supercell at one k-point, searched from several starting structures in PBEsol, relaxed in VASP, given its energies by single points in our DFT code, corrected for its size, and set against HSE06's band edges", "program": "VASP 6.6.1 for the supercells' structures, with our DFT code for their energies, our DFT code for the band edges and the permittivity, and pydefect 0.10.1 for the correction", "known_error": "Twenty-nine levels of Ti to Cu, nearly all in tetrahedral semiconductors, were 0.2 eV from measured ones on average, but both in gaps of over 3.5 eV were 0.8 too high; formation energies were 0.5 eV off for Schottky and Frenkel pairs, nearly all in halides, and a like calculation of neutral oxygen vacancies was 0.8 eV off. All those tests but the oxygen vacancies' had VASP's energies for the supercells, and not our DFT code's. The cells weren't relaxed again in our DFT code, which would usually change the energies only slightly. A capture's relaxation and emission peak are more sensitive to that."}, "notes": ["Charges from +3 to −3 were calculated, in a supercell of 110 atoms whose images lie 10.3 Å apart. There, at one mean-value k-point, away from Γ, VASP relaxed 15 defect structures with PBEsol, and then, with r²SCAN, the best at each charge that the defect held. A relaxation stops, often at its first step in the second functional, once it is predicted to gain under 4 meV more in the first or 8 meV in the second, and that gain is counted. One that runs out of steps may have up to 50 meV left. The size correction (after Kumagai and Oba) uses a static permittivity of 8.9 to 10.1 by axis.", "Where Cu has a partly filled d or f shell, its levels are less sure, since r²SCAN misplaces such a shell.", "The remaining notes are on the crystal's structure and ground state.", "The gap in r²SCAN is typically 20 to 30% too narrow, by our tests."], "caution": "Some of these results are doubtful; see the notes after them.", "values": {"host_band_gap_eV": 5.83, "stable_charges": null, "transition_levels": [{"charges": "+2/+1", "above_valence_band_eV": 1.26, "below_conduction_band_eV": 4.57}, {"charges": "+1/0", "above_valence_band_eV": 4.63, "below_conduction_band_eV": 1.2}, {"charges": "0/-1", "above_valence_band_eV": 4.78, "below_conduction_band_eV": 1.04}], "formation_energy_with_fermi_level_at_valence_band_top_eV": {"+2": -1.19, "+1": 0.07, "0": 4.7, "-1": 9.48}, "formation_energy_with_fermi_level_in_mid_gap_eV": 2.98, "growth_for_these_energies": {"favours_the_defect": "most", "chemical_potentials_from_elements_at_0_K_eV": {"Cu": 0.0}, "in_equilibrium_with": ["elemental Cu"]}, "unpaired_electrons": {"+2": 1, "+1": 0, "0": 1, "-1": 0}, "capture_of_a_carrier": {"charge_before": 2, "captures": "electron", "zero_phonon_line_eV": 4.57, "relaxation_energy_eV": 1.25, "mean_phonon_energy_meV": 73, "huang_rhys_factor": null, "classical_barrier_to_nonradiative_capture_eV": null, "emission_peak_if_radiative_eV": 3.32, "emission_width_at_300_K_eV": 0.75}}, "structure": {"cell": {"a": 4.65, "c": 14.959}, "sites": [["Zn", "6b", 0, 0, 0], ["C", "6a", 0, 0, 0.25], ["O", "18e", 0.2763, 0, 0.25]], "relaxed_in": "r²SCAN", "starting_structure": "a measured one from the Crystallography Open Database"}, "ground_state": {"method": "r²SCAN", "program": "our DFT code", "energy_above_hull_meV_per_atom": 0, "magnetic_order": "none"}, "notes_on_the_results": {"notes": ["Aligned by the mean electrostatic potential, HSE06's valence-band top lies 0.97 eV below r²SCAN's, and its conduction-band bottom 0.48 eV above r²SCAN's, whose gap is 4.37 eV with the supercell's settings. Unless it is said below, a deep level stays put while those edges move, so its depth changes by that edge's shift.", "The formation energies and levels are from single points in our DFT code with r²SCAN, at the same k-point, on the structures that VASP relaxed: the perfect cell's and the defect's at charges of +3, +2, +1, 0, −1, −2 and −3. The elements' energies are our DFT code's too, as the chemical potentials are. The structures, the spins, the orbitals that decide which states count and the relaxation that follows a capture are VASP's. So are r²SCAN's own gap and band edges above, and the energy by which the perfect crystal traps a carrier, which therefore compares only roughly with the energies here.", "At a charge of +1, it has 3 O at 1.89 Å and 1 Zn at 2.28 Å, and one Zn atom has moved 0.9 Å away from it. At a charge of 0, with one unpaired electron and 35% of the atoms' spin on one Zn, it has 3 O at 1.93 Å, 1 C at 2.19 Å and 1 Zn at 2.26 Å, and one Zn atom has moved 0.8 Å away from it. At a charge of +2, with one unpaired electron and 56% of the atoms' spin on one Cu, it has 3 O at 1.80 to 1.93 Å, and one Zn atom has moved 1.1 Å away from it. At a charge of +3, it has 3 O at 1.79 to 1.95 Å, and one Zn atom has moved 1.1 Å away from it. At a charge of −1, it has 1 C at 1.92 Å, 3 O at 1.92 Å and 1 Zn at 2.26 Å, and one Zn atom has moved 0.8 Å away from it.", "At a charge of +2 the defect can capture an electron from the conduction-band bottom, which frees 4.57 eV. The atoms then move, and give 1.25 eV to phonons, so the emission peaks at 3.32 eV. Of that relaxation, 0.38 eV is the correction for the cell's size, mostly for the ions' polarisation beyond it. The motion and its forces are only those within the cell. By the forces that set off that motion, the phonons' mean energy is 73 meV. That makes the band 0.71 eV wide at half its height in the cold, and 0.75 eV at 300 K. The classical barrier to capture and the Huang–Rhys factor are too sensitive to the small forces that were left on the initial structure to be given. Any error in HSE06's gap passes into these energies. Stiff modes rule the phonons' mean energy, and far softer ones may rule the atoms' motion, so a Huang–Rhys factor made from that energy couldn't be trusted. This isn't the light of a transition within Cu's own d or f shells, which wasn't calculated. The electron is taken from its band's edge, though by this method it first traps itself in this crystal, by 0.59 eV, which would lower the zero-phonon line by as much. In our tests in GaN, this method's emission peaks were 0.15 to 0.9 eV too low.", "This method gives each carrier all of its band edge's move from r²SCAN to HSE06, or none of it, though a carrier may really take a part. Carriers that several atoms near the defect share are given none, which may leave the calculated state too low at a charge of +3 and +2. So the energy at a charge of +3 turns on that, and isn't settled. That leaves the list of stable charges and the level (+3/+2) unsettled.", "At a charge of +3, but for the move of the valence-band top to HSE06's, holes are bound hardly more deeply than in the perfect crystal, if at all, and may lie on the host. So that charge isn't counted. A charge more negative than −1 would be unusual for this defect, and isn't counted. Its last electrons may be trapped on the host's atoms beside it. Whether a charge more positive than +2 is stable isn't known, since that turns on an energy that this method can't give. Whether a charge more negative than −1 is stable isn't known, since that turns on an energy that this method can't give.", "These numbers aren't settled, and are only for information. The charges that came out stable are +3, +2, +1, 0, −1 and −2. With the Fermi level at the valence-band top, the formation energy came out at −1.21 eV at a charge of +3, 15.24 eV at −2 and 21.54 eV at −3. Counted from the valence-band top, the runs put the level (+3/+2) at 0.02 eV and the level (−1/−2) at 5.76 eV.", "With the Fermi level less than 0.59 eV above the valence-band top its energy is below zero, so it would form until it had pushed the Fermi level back.", "The charge 0 is stable by only 0.08 eV, which is within this method's error, so it may not be stable at all. Each charge's spin was chosen at a k-point that splits degenerate levels, and in PBEsol unless another came close there, so a higher one may be the true one. Only its likeliest places were calculated, so a lower one may have been missed. Only the nearest neighbours are listed, so longer bonds may be left out. HSE06 often makes so wide a gap too narrow, by a few tenths of an eV or, in the widest, by over 2 eV, so levels may lie further from one edge or both than is given, and one just inside the true gap may be missed. The edges' error also passes into the formation energies of charged states, and of those with a shallow or localised carrier.", "The remaining notes are on the crystal's structure and ground state.", "Learned potentials relaxed some other structures of this formula and put them higher, and DFT didn't calculate them, so one may still be lower."]}, "run_times": {"this_property": ["Our DFT code, r²SCAN single point, 9 runs: from 6 s (10 atoms, 100 k-points) to 2.5 min (111 atoms, 1 k-point, spin-polarised, charged cell) on 4 vCPUs, summing to 7.8 min.", "Our DFT code, HSE06 single point with band energies (10 atoms, 4×4×4 k-mesh, bands at 2 k-points): 12 s on 16 vCPUs (AMD EPYC).", "Our DFT code, r²SCAN single point with band energies (10 atoms, 200 k-points, bands at 4 k-points): 6 s on 4 vCPUs (AMD EPYC).", "Our DFT code, r²SCAN DFPT Γ-point phonons, permittivity and Born charges with their ground state (10 atoms, 100 k-points, further k-points of its own for the field's response): 12 s on 16 vCPUs (AMD EPYC).", "pydefect, finite-size charge corrections, 23 runs: 2 to 3 s each on 4 vCPUs, summing to 55 s.", "Its runs, timed or not, include those on the perfect crystal, and any on an element, but not those behind its hull of competing phases."]}}